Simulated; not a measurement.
{"material": "P3₁21 GeO₂(10-11) on Pm-3m RuAl(110)", "what": "A dielectric film's permittivity, and the inverse capacitance of its ideal interface, calculated in r²SCAN+rVV10", "check_against_measurements": "The interface capacitance from this method failed its check against measurements, so it is only an ideal, abrupt interface's and shouldn't be taken for a real device's. On six measured capacitors it did worse than guessing, being about 60 m²/F too low for two of amorphous Al₂O₃, for which sapphire stood in, and from 7 too low to 9 too high for the others. The permittivities were far better than guessing, but also missed the bars that were set beforehand: the static one through a few crystals with soft modes, and the electronic one narrowly.", "cell": {"method": "Both lattices are from r²SCAN+rVV10 in VASP, and the electrode is strained to fit the film. This is the pair's smallest fit, whose faces needn't be those that would grow. The learned potential PET-MAD, with D3's dispersion, relaxed 32 placings and chose the endings and how the two lie. r²SCAN+rVV10 in our DFT code then relaxed the stack to 0.01 eV/Å, within any symmetry that it nearly had, and with the electrode's last 3 Å held where that potential left it. The DFT runs have no spin. It wasn't searched for unstable modes, and nothing tests whether the two would react.", "film": {"bulk_lattice_lengths_A": [4.927, 4.927, 5.651], "atoms": 126, "thickness_between_outer_atoms_A": 22.9, "plane_at_the_interface_before_relaxing": "2 O"}, "electrode": {"bulk_lattice_lengths_A": [2.979, 2.979, 2.979], "atoms": 60, "thickness_between_outer_atoms_A": 8.8, "plane_at_the_interface_before_relaxing": "6 Ru and 6 Al", "strain_in_the_plane": "−2.9% and −4.5%"}, "shortest_distance_across": "1.87 Å, from the electrode's Al to the film's O"}, "with_frozen_ions": {"method": "r²SCAN+rVV10, with electrons and then holes drawn in by a charged sheet over the film. The ions are frozen.", "program": "our DFT code", "no_value": "The gate changed the filling of the film's own levels by more than our limit, which is 2% of the added carriers, with both electrons and holes. That says nothing of a real stack's leakage, since this functional's gaps are too narrow and the levels may belong to the film's cut faces."}, "bulk_crystal": {"method": "The dielectric response of the film's bulk crystal in r²SCAN+rVV10, along the film's normal, at 0 K and in a fixed cell", "program": "our DFT code", "known_error": "Against measurements, the electronic value was 5% too high on average (41 crystals). The static one was a median of 5% off (43), but up to 60% too high where a mode is soft, and over three times too high in rutile.", "pressure_at_this_lattice_GPa": -0.1, "static_permittivity": 6.07, "electronic_permittivity": 3.02}, "structure": {"about": "As relaxed above. The first 126 atoms are the film's.", "cell_in_the_plane_A": [[4.927, 0.0], [0.0, 14.162]], "symbols": "O O Ge O Ge O Ge O O O O Ge O Ge O Ge O O O O Ge O Ge O Ge O O O O Ge O Ge O Ge O O O O Ge O Ge O Ge O O O O Ge O Ge O Ge O O O O Ge O Ge O Ge O O O O Ge O Ge O Ge O O O O Ge O Ge O Ge O O O O Ge O Ge O Ge O O O O Ge O Ge O Ge O O O O Ge O Ge O Ge O O O O Ge O Ge O Ge O O O O Ge O Ge O Ge O O Ru Al Ru Al Ru Al Ru Al Ru Al Ru Al Ru Al Ru Al Ru Al Ru Al Ru Al Ru Al Ru Al Ru Al Ru Al Ru Al Ru Al Ru Al Ru Al Ru Al Ru Al Ru Al Ru Al Ru Al Ru Al Ru Al Ru Al Ru Al Ru Al Ru Al", "positions_A": "1.51 6.44 38.97; 1.89 1.48 38.40; 3.82 4.54 37.08; 4.65 3.25 37.84; 2.97 0.13 37.93; 2.15 4.24 37.22; 1.32 2.70 37.36; 4.27 6.17 36.91; 3.65 0.89 36.41; 1.24 2.23 35.64; 4.10 4.17 35.09; 3.44 0.23 34.84; 1.83 5.78 34.61; 0.15 2.75 34.43; 4.34 6.99 34.10; 3.44 5.52 34.04; 4.03 1.53 33.79; 1.07 3.32 33.07; 3.55 4.84 32.44; 1.62 6.67 31.64; 0.96 2.72 31.42; 1.79 1.19 31.21; 2.58 5.33 31.07; 4.25 2.44 30.90; 3.44 0.91 30.70; 1.59 4.03 30.46; 3.65 5.74 29.75; 3.61 0.39 29.04; 1.62 2.14 28.24; 3.46 5.25 28.07; 4.27 3.72 27.78; 2.61 0.81 27.69; 1.81 5.00 27.58; 1.00 3.47 27.30; 4.08 6.57 27.12; 3.65 1.21 26.34; 1.18 2.97 25.64; 4.10 4.71 24.81; 3.46 0.73 24.67; 1.82 6.29 24.37; 0.17 3.37 24.28; 1.80 0.49 24.18; 3.48 6.05 23.89; 4.09 2.05 23.73; 1.23 3.75 22.95; 3.67 5.62 22.20; 4.18 0.19 21.33; 1.03 3.30 21.27; 1.84 1.78 20.94; 2.56 6.01 20.92; 4.29 3.06 20.85; 3.51 1.54 20.48; 1.60 4.67 20.37; 3.39 6.51 19.47; 3.63 1.19 18.76; 1.46 3.00 18.14; 3.18 5.86 17.86; 4.11 4.40 17.78; 2.48 1.72 17.58; 1.61 5.60 17.11; 0.66 4.00 16.85; 1.46 0.36 17.02; 3.26 2.12 16.05; 3.97 13.52 38.97; 4.36 8.56 38.40; 1.35 11.62 37.08; 2.19 10.33 37.84; 0.51 7.21 37.93; 4.61 11.32 37.22; 3.78 9.78 37.36; 1.80 13.25 36.91; 1.19 7.98 36.41; 3.71 9.31 35.64; 1.64 11.25 35.09; 0.97 7.31 34.84; 4.30 12.86 34.61; 2.62 9.83 34.43; 1.88 14.07 34.10; 0.98 12.60 34.04; 1.56 8.61 33.79; 3.54 10.40 33.07; 1.09 11.92 32.44; 4.08 13.75 31.64; 3.42 9.80 31.42; 4.25 8.27 31.21; 0.12 12.41 31.06; 1.79 9.52 30.90; 0.97 7.99 30.70; 4.05 11.11 30.46; 1.19 12.82 29.75; 1.15 7.46 29.04; 4.09 9.22 28.23; 1.00 12.33 28.07; 1.81 10.81 27.79; 0.15 7.89 27.68; 4.27 12.08 27.59; 3.46 10.55 27.30; 1.61 13.66 27.13; 1.20 8.29 26.35; 3.65 10.08 25.63; 1.61 11.81 24.86; 1.01 7.81 24.67; 4.26 13.38 24.36; 2.61 10.48 24.29; 4.28 7.57 24.21; 0.99 13.12 23.90; 1.61 9.16 23.74; 3.61 10.90 22.93; 1.21 12.62 22.24; 1.56 7.32 21.52; 3.43 10.40 21.26; 4.23 8.87 21.04; 0.24 12.99 20.84; 1.79 10.13 20.71; 0.94 8.61 20.53; 4.11 11.70 20.34; 1.41 13.29 19.56; 1.01 8.01 18.87; 4.00 9.89 18.09; 1.14 12.98 17.86; 2.02 11.71 17.01; -0.02 8.50 17.56; 4.39 12.65 17.61; 3.78 11.16 16.80; 3.82 7.24 16.92; 1.01 8.77 16.14; 1.68 12.35 6.00; 4.14 12.35 6.03; 3.32 11.17 8.16; 2.50 13.53 8.15; 1.68 12.33 10.30; 4.14 12.34 10.31; 3.31 11.16 12.45; 2.57 13.52 12.46; 1.81 12.28 14.67; 4.28 12.48 14.43; 3.32 0.55 6.00; 0.86 0.55 6.03; 0.03 13.53 8.16; 4.14 1.72 8.15; 3.33 0.54 10.29; 0.87 0.57 10.28; 0.12 13.57 12.40; 4.15 1.74 12.39; 3.51 0.61 14.48; 1.06 0.46 14.83; 1.68 5.27 6.00; 4.14 5.27 6.03; 3.32 4.09 8.16; 2.50 6.45 8.15; 1.68 5.26 10.32; 4.14 5.27 10.31; 3.27 4.07 12.44; 2.47 6.43 12.49; 1.67 5.33 14.76; 4.13 5.20 14.48; 0.04 2.91 6.00; 2.50 2.91 6.03; 1.68 1.72 8.16; 0.86 4.09 8.15; 0.03 2.92 10.31; 2.49 2.89 10.31; 1.67 1.72 12.53; 0.82 4.08 12.54; 0.04 2.83 14.83; 2.44 2.97 14.60; 3.32 7.63 6.00; 0.86 7.63 6.03; 0.03 6.45 8.16; 4.14 8.81 8.15; 3.31 7.62 10.31; 0.84 7.62 10.31; 0.01 6.45 12.46; 4.11 8.81 12.50; 3.31 7.56 14.63; 0.82 7.67 14.61; 0.04 9.99 6.00; 2.50 9.99 6.03; 1.68 8.81 8.16; 0.86 11.17 8.15; 0.04 9.99 10.32; 2.50 9.98 10.31; 1.64 8.79 12.48; 0.84 11.17 12.51; 4.75 10.12 14.78; 2.37 9.89 14.52"}, "run_times": ["structure search with the learned potential PET-MAD and D3 (186 atoms): 591 s on 16 vCPUs (AMD EPYC).", "r²SCAN+rVV10 relaxation of the stack in our DFT code (186 atoms): 450 s on 32 vCPUs (AMD EPYC).", "r²SCAN+rVV10 gating of the stack with frozen ions in our DFT code, 2 runs (186 atoms): 579 to 958 s each on 32 vCPUs (AMD EPYC).", "r²SCAN+rVV10 dielectric response of the bulk crystal in our DFT code (9 atoms): 50 s on 16 vCPUs (AMD EPYC)."]}